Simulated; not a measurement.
{"formula": "RhTeI", "space_group": "C2/m", "property": "Bader charges", "method": {"name": "r²SCAN+rVV10, with Bader's analysis of the density", "program": "our DFT code", "known_error": "In our tests on over 100 crystals, our DFT code's and VASP's mean charges of an element differed by 0.01 e in the median, and by about 0.3 e at most, in perchlorates, where our DFT code's match a calculation with all the electrons."}, "notes": ["A Bader charge is not an oxidation state: in a salt it's usually smaller, and in an alloy it also counts how the atoms share the space.", "Our own script averages the atoms' charges, and gives any maximum of the density on a bond between two like atoms of a non-metal or metalloid to those atoms.", "The values leave out spin–orbit coupling.", "The remaining notes are on the crystal's structure and ground state.", "With spin–orbit coupling a gap in r²SCAN+rVV10 is usually too narrow, so it needn't be nearer the real one than the gap without."], "caution": "The crystal's structure or ground state is in some doubt; see the notes after the results.", "values": {"mean_charges_e": {"Rh": -0.02, "Te": 0.23, "I": -0.21}, "mean_basin_volumes_Å3": {"Rh": 17.7, "Te": 31.1, "I": 34.9}}, "structure": {"cell": {"a": 14.198, "b": 3.867, "c": 6.964, "beta": 118.83}, "sites": [["Rh", "4i", 0.2505, 0, 0.2439], ["Te", "4i", 0.3549, 0, 0.0244], ["I", "4i", 0.1252, 0, 0.4522]], "relaxed_in": "r²SCAN+rVV10", "starting_structure": "a calculated one, made by putting other elements into a structure from the Materials Project or the Crystallography Open Database and relaxing it with the learned potential PET-OMat"}, "ground_state": {"method": "r²SCAN+rVV10", "program": "our DFT code", "energy_above_hull_meV_per_atom": 8, "magnetic_order": "none"}, "notes_on_the_results": {"notes": ["The remaining notes are on the crystal's structure and ground state.", "The crystal lies 8 meV per atom above another structure of this formula, one from our own calculations in space group F-43m.", "In our tests on compounds of Rh, Ir, Pd, Pt or Au with oxygen or a halogen, so narrow a gap in r²SCAN+rVV10 was typically 45 to 65% narrower than HSE06's, which may itself be too wide."]}, "run_times": {"this_property": ["Our DFT code, r²SCAN+rVV10 single point with Bader charges (6 atoms, 240 k-points): 32 s on 4 vCPUs (Intel Xeon)."]}}